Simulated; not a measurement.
{"formula": "SrYS2", "space_group": "P4/mmm", "property": "Bader charges", "method": {"name": "r²SCAN, with Bader's analysis of the density", "program": "our DFT code", "known_error": "In our tests on over 100 crystals, our DFT code's and VASP's mean charges of an element differed by 0.01 e in the median, and by about 0.3 e at most, in perchlorates, where our DFT code's match a calculation with all the electrons."}, "notes": ["Sites are numbered by element in the order of the structure's list, and are given only where an element's atoms differ by 0.05 e or more.", "A Bader charge is not an oxidation state: in a salt it's usually smaller, and in an alloy it also counts how the atoms share the space.", "Our own script averages the atoms' charges, and gives any maximum of the density on a bond between two like atoms of a non-metal or metalloid to those atoms.", "Electrons between the atoms, as in an electride, count as an atom's unless the density has a maximum there."], "structure": {"cell": {"a": 4.067, "c": 5.751}, "sites": [["Sr", "1a", 0, 0, 0], ["Y", "1d", 0.5, 0.5, 0.5], ["S", "1b", 0, 0, 0.5], ["S", "1c", 0.5, 0.5, 0]], "relaxed_in": "r²SCAN", "starting_structure": "a calculated one from the Open Quantum Materials Database"}, "values": {"mean_charges_e": {"Sr": 1.43, "Y": 1.8, "S": -1.61}, "charges_of_unlike_sites_e": {"S1": -1.66, "S2": -1.57}, "mean_basin_volumes_Å3": {"Sr": 17.1, "Y": 16.9, "S": 30.6}}, "ground_state": {"method": "r²SCAN", "program": "our DFT code", "energy_above_hull_meV_per_atom": 92, "magnetic_order": "none"}, "run_times": {"this_property": ["Our DFT code, r²SCAN single point with Bader charges (4 atoms, 2,048 k-points): 19 s on 4 vCPUs (Intel Xeon)."]}}